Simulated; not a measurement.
{"formula": "MgAl2Te2Se2", "space_group": "P1", "property": "spin–orbit splittings at the band edges", "method": {"name": "r²SCAN with spin–orbit coupling", "program": "dft", "known_error": "In our tests on 11 semiconductors with no atom heavier than tellurium, r²SCAN's split-off energies were typically 5% under the measured ones (in Carrier and Wei, arXiv:cond-mat/0403409), while its gaps are usually too narrow, and its spin splittings have had only one test against measurement (Sakano et al., arXiv:1205.3005)."}, "notes": ["The bands, and so the gap, were made self-consistent with spin–orbit coupling, with no atom moved.", "Coordinates of k are in the reciprocal axes of the conventional cell.", "The remaining notes are on the crystal's structure and ground state.", "The gap in r²SCAN+rVV10 is typically 20 to 30% too narrow, by our tests."], "structure": {"cell": {"a": 5.94, "b": 6.008, "c": 6.936, "alpha": 114.33, "beta": 114.49, "gamma": 90.23}, "sites": [["Mg", "1a", 0, 0, 0], ["Al", "1a", 0.2729, 0.7729, 0.4965], ["Al", "1a", 0.4985, 0.5416, 0.9941], ["Te", "1a", 0.1174, 0.1567, 0.7205], ["Te", "1a", 0.8696, 0.4176, 0.2728], ["Se", "1a", 0.3982, 0.8901, 0.2565], ["Se", "1a", 0.6092, 0.6337, 0.7338]], "relaxed_in": "r²SCAN+rVV10", "starting_structure": "a calculated one from the Open Quantum Materials Database"}, "values": {"r²SCAN_gap_without_the_coupling_eV": 2.73, "r²SCAN_gap_with_the_coupling_eV": 2.68, "valence_top_at": "near k = (0.06, 0.25, 0.06)", "conduction_bottom_at": "near k = (0, 0, 0.04)", "valence_spin_splitting_meV": 36, "conduction_spin_splitting_meV": 3}, "ground_state": {"method": "r²SCAN+rVV10", "program": "dft", "energy_above_hull_meV_per_atom": 15, "magnetic_order": "none"}, "notes_on_the_results": {"notes": ["Without the coupling, neither edge is a threefold level that lies clear of the other bands, so no split-off energy is given.", "Spins at the valence edge: the band's two branches lie 36 meV apart, with their spins roughly along [3 2 3]. The edge is a valley away from the k-points at which time reversal makes them meet, so it has no linear coefficient. Of such points the band comes nearest to the edge at Γ, 13 meV lower, near which its branches part by 2αk, with α of 0.16 eV Å roughly along [1 0 0], 0.10 along [0 1 0], and next to nothing at right angles to both.", "Spins at the conduction edge: the band's two branches lie 2.8 meV apart. The edge lies 0.047 Å⁻¹ from Γ, where time reversal makes them meet, and 8.3 meV lower than the band there. That is more than the splitting, so the edge has been moved by something else, and no linear coefficient describes it. Close to Γ the band's branches part by 2αk, with α of 0.06 eV Å roughly along [2 2 3], under 0.05 roughly along [0 1 0], and next to nothing at right angles to both, which doesn't count as the edge's."]}, "run_times": {"this_property": ["r²SCAN single point, 2 runs (7 atoms): 13 s (4×4×4 k-mesh) and 30 s (216 k-points) on 4 vCPUs (AMD EPYC).", "r²SCAN single point with band energies (7 atoms, 4×4×4 k-mesh, bands at 197 k-points): 18 s on 16 vCPUs (AMD EPYC).", "r²SCAN single point with band energies, 2 runs (7 atoms, 4×4×4 k-mesh): 15 s (bands at 15 k-points) and 19 s (bands at 51 k-points) on 4 vCPUs (AMD EPYC).", "r²SCAN+SOC single point with band energies (7 atoms, 4×4×4 k-mesh, with a search for the band edges over many further k-points): 28 s on 16 vCPUs (AMD EPYC).", "Together these used 17 vCPU-minutes."]}}